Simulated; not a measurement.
{"formula": "MgBe2F6", "space_group": "C2/c", "property": "orbital make-up of the electronic states", "method": {"name": "r²SCAN, with Löwdin's projections of the states", "program": "our DFT code", "known_error": "In our tests on 61 crystals, our DFT code and VASP agreed within 0.05 eV on a centre and 1 point on a share nine times in ten, but another choice of orbitals often changes a share by 10 to 60% of itself, and typically moves a centre by 0.1 eV, or by 0.3 for an early metal's d and 0.7 for a metal's p."}, "notes": ["Our DFT code projects the states on free atoms' orbitals, made orthogonal by Löwdin's method, and our own script averages over energy, so counts and shares are approximate.", "A shell's centre is the mean energy of the middle 80% of its filled states, over all its element's atoms, and its marks are the means around their 10% and 90% points. Its count includes its share of the bonds, so a formally empty shell has one too.", "What a shell has below the lowest energy that is counted, as in the 2s bands of N, O and F, is left out, so its count can be short.", "Energies are from the valence-band top, and states are counted down to −12 eV. A shell may have gaps between its marks, so its centre is a mean and needn't be a level. Weight in a distant band can pull a mark far out, and the centre too.", "The shares of the highest filled and the lowest empty state are means over any states that are degenerate with them. Those within 0.3 eV can differ, since a flatter band nearby can outweigh that state.", "The remaining notes are on the crystal's structure and ground state.", "The gap of a halide in r²SCAN is typically 25 to 35% too narrow, by our tests."], "caution": "Some of these results are doubtful; see the notes after them.", "structure": {"cell": {"a": 9.374, "b": 8.615, "c": 5.141, "beta": 109.32}, "sites": [["Mg", "4e", 0, 0.1052, 0.25], ["Be", "8f", 0.1987, 0.416, 0.2363], ["F", "8f", 0.1211, 0.0698, 0.6479], ["F", "8f", 0.145, 0.2489, 0.2015], ["F", "8f", 0.1447, 0.4965, 0.4582]], "relaxed_in": "r²SCAN", "starting_structure": "a calculated one from the Alexandria database"}, "values": {"filled_shells": {"F 2p": {"electrons_per_atom": 5.7, "centre_eV": -1.72, "lower_mark_eV": -3.8, "upper_mark_eV": -0.3}}, "shares_within_0.3_eV_of_the_valence_band_top_percent": {"F 2p": 99, "the rest": 1}, "shares_within_0.3_eV_of_the_conduction_band_bottom_percent": {"F 2p": 2, "the rest": 98}, "shares_of_the_highest_filled_state_percent": {"F 2p": 100}, "shares_of_the_lowest_empty_state_percent": {"the rest": 100}}, "ground_state": {"method": "r²SCAN", "program": "our DFT code", "energy_above_hull_meV_per_atom": 12, "magnetic_order": "none"}, "notes_on_the_results": {"notes": ["The rest of the states lies in shells that aren't named, such as most elements' outer s, or in no orbital, as between the atoms. At the conduction-band bottom it is so large that the named shells are a poor description. Most metals' empty p shells aren't projected on, so their neighbours' counts and shares take in part of that weight."]}, "run_times": {"this_property": ["Our DFT code, r²SCAN single point with density of states (18 atoms, 80 k-points, 972-point k-mesh for the density of states): 31 s on 16 vCPUs (Intel Xeon)."]}}